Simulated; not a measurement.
{"formula": "Na4LiVI8", "space_group": "Cmmm", "property": "magnetic ground state among collinear orders", "method": {"name": "r²SCAN+U+rVV10 (U = 1 eV on V)", "program": "dft", "known_error": "On oxides and halides with a U in our tests, it told rightly whether a magnet has a net moment or is an antiferromagnet in 158 of 184, missed measured ordered moments by 0.3 μB on average, and gave an order to 10 of 11 that really have none. Its competing phases and elements may have used any of our builds. Put on one zero, their energies agreed within 0.13 meV per atom in nine of ten, but about one magnetic run in fifty ended in another state."}, "notes": ["The moments are spins alone, and a site's is that within a sphere whose radius is about 0.4 of its atom's shortest bond.", "A label such as I3 counts that element's sites, in the structure's order.", "The values with spin–orbit coupling rest on a further run, with no atom moved and the spins started along c. All the others leave it out.", "In our tests on five chlorides and bromides, the gap in r²SCAN with a U was up to 1.5 eV too narrow.", "With spin–orbit coupling a gap in r²SCAN+U+rVV10 is usually too narrow, so it needn't be nearer the real one than the gap without."], "caution": "Some of these results are doubtful; see the notes after them.", "values": {"magnetic_order": "antiferromagnetic", "kind_of_order_is_decided_in_this_method": true, "net_moment_μB_per_formula_unit": 0.0, "site_moments_μB": {"V": [2.05, -2.05], "I3": [0.04, -0.04]}, "with_spin_orbit": {"sizes_of_spin_moments_μB": {"V": 2.06}}, "without_it_on_the_same_k_points": {"sizes_of_spin_moments_μB": {"V": 2.05}}, "list_of_orders": [{"order": "the ground state's order (spins opposed in all of the V–V pairs at 7.67 Å and all at 8.75 Å)", "energy_meV_per_magnetic_atom": -0.6}, {"order": "spins opposed in all of the V–V pairs at 7.67 Å and none at 8.75 Å", "energy_meV_per_magnetic_atom": -0.5}, {"order": "spins opposed in half of the V–V pairs at 7.67 Å and all at 8.75 Å", "energy_meV_per_magnetic_atom": -0.4}, {"order": "spins opposed in half of the V–V pairs at 7.67 Å and none at 8.75 Å", "energy_meV_per_magnetic_atom": -0.3}, {"order": "parallel spins", "energy_meV_per_magnetic_atom": 0}]}, "structure": {"cell": {"a": 8.908, "b": 12.483, "c": 8.754}, "sites": [["Na", "8m", 0.25, 0.25, 0.2443], ["Li", "2a", 0, 0, 0], ["V", "2d", 0, 0, 0.5], ["I", "4i", 0, 0.2394, 0], ["I", "4j", 0, 0.2288, 0.5], ["I", "8o", 0.223, 0, 0.2751]], "relaxed_in": "r²SCAN+U+rVV10 (U = 1 eV on V)", "starting_structure": "a calculated one, made by putting other elements into a structure from the Materials Project or the Crystallography Open Database and relaxing it with the learned potential PET-OMat"}, "ground_state": {"method": "r²SCAN+U+rVV10", "program": "dft", "energy_above_hull_meV_per_atom": 29}, "notes_on_the_results": {"notes": ["By their coarse meshes of k-points, the list's energies can be several meV off.", "Spins are opposed in all of the V–V pairs at 7.67 Å and in all at 8.75 Å. With its spins parallel, the net moment is 2.00 μB per formula unit, which counts the spin outside the spheres too. The spins lie 7.7 Å or more apart and hardly couple, so they would be paramagnetic at all but the lowest temperatures.", "This is the lowest state found from seven collinear starts. The list's distances and energies, per V, are from rougher runs with fewer k-points, on the structure relaxed from parallel spins. With the full k-points, and relaxed only where that promised a gain, this state lies 0.6 meV per V below parallel spins. Relaxing this order promised next to no gain, so its structure is the one to which the parallel start relaxed. The list leaves out further states, from −0.1 up.", "The electrons with a U may settle in several states, and this is the lowest that a search found in this cell.", "The ground state's band edges weren't searched for again with spin–orbit coupling, so its gap with that may be too wide."]}}